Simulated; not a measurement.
{"reaction": "[Y(H₂O)₈]³⁺ + C₂H₄NO₂⁻ ⇌ [Y(C₂H₄NO₂)(H₂O)₆]²⁺ + 2 H₂O", "what": "Binding of C₂H₄NO₂⁻, to give Y(III) with 1 × glycinate, at a net charge of +2", "ligand": {"name": "glycinate", "as_a_neutral_molecule": "C₂H₅NO₂", "SMILES_without_its_movable_protons,_and_with_its_donors_numbered": "[NH2:1]CC([O-:2])=[O:3]"}, "about": "An equilibrium in water at 25 °C and infinite dilution, of the sort that decides what wet etches, cleans and polishes dissolve and keep in solution. A complex here has one central atom, and is given in its lowest form found, with whatever number of bound waters that has. Ions and ligands are crossed to fill series, so many of these species would really precipitate, polymerise or react further, or form too slowly to be seen, and none of that is considered.", "series": ["Binding of C₂H₄NO₂⁻, to give M(III) with 1 × glycinate, at a net charge of +2", "Binding of L, with a charge of −1, to give Y(III) with 1 × L, at a net charge of +2", "Binding of C₂H₄NO₂⁻, to give Y(III) with n × glycinate, at a net charge of +3 − n"], "method": {"solvent": "There are two models of the water, both inside a continuum. The fuller one gives each solute 12 explicit outer waters, beyond any that are bound to its centre. The other has no outer waters. The continuum has no hydrogen bonds, and hydrates small or highly charged ions too weakly, so without outer waters a reaction that neutralises charge is often too favourable by many powers of ten.", "structures": "The learned potential OrbMol-v2, with a cheap continuum and corrections from DFT, searched the number of bound waters, the donors, the protons' places, the shape and the conformation. The lowest forms were then relaxed in B3LYP-D4 by PySCF, in C-PCM water with SMD's radii, with def2-SVP on H to F, def2-TZVP on heavier atoms (less the main groups' f functions), and diffuse functions on N, chalcogens and halogens. They were ranked by their free energy in ωB97M-V, the main method, less 8 kJ/mol for each bound water, which is our estimate of its gain from outer waters. The lowest was given outer waters, as were any close second and any likely form with one or two more bound waters, which may last only among outer ones. The lowest of those was then taken, by that method and the potential's vibrations, or by DFT's own where those were in doubt. It's used in every method. The model with no outer waters uses the form from which that cluster was begun, which needn't be its own lowest. Except under its clusters, a species is described below as it is with no outer waters.", "outer_waters": "The learned potential searched about 250 arrangements of the outer waters on that form, and B3LYP-D4 relaxed the whole of the likeliest cluster in which the solute keeps its protons and ligands. Its vibrations are from one-sided differences of DFT's forces, less the potential's estimate of their anharmonic error. A solute X has the chemical potential of X(H₂O)₁₂, less that of (H₂O)₁₂ at a twelfth of the liquid's concentration. One minimum so stands for the liquid's many arrangements. Bound waters may come off as it relaxes, which leaves more than 12 outer ones, and those further ones are subtracted at water's own chemical potential. The solute's conformation isn't searched again among the waters, so it may keep an inner hydrogen bond that they would really open. A free ligand, or an ion with only water's ligands, usually has the mean of two or three independent searches. Any CCSD(T) value with outer waters is ωB97M-V's, plus what CCSD(T) changes in the reaction without them, in which each proton is for this counted as H₃O⁺ less H₂O. There is none if a species has another form among the waters.", "free_energies": "All methods share the terms for nuclear motion: a rigid rotor with B3LYP-D4's unscaled harmonic vibrations, from differences of its forces, with Grimme's free-rotor entropy for modes under about 100 cm⁻¹. Small imaginary wavenumbers, which waters' nearly free turns often give, count as real. The terms include the spin's multiplicity and the symmetry number, which for a complex and its clusters is that of its donors on the nearest ideal polyhedron, halved if it's chiral and its ligand isn't. A linear complex has the whole molecule's, if that is larger. Other forms, conformers and orbital degeneracy aren't counted. Solutes are at 1 mol/L, and water is the pure liquid.", "energies": "Final energies are single points by PySCF, in the def2-TZVPD basis with density fitting, in SMD's continuum of water at 25 °C, with SMD18's radii for Br and I and at least 2 Å for each metal. Elements past Kr have def2's scalar-relativistic core potentials, and there is no other relativity, no spin–orbit coupling and no counterpoise correction. The second continuum is C-PCM, with 1.2 times the van der Waals radii (1.32 Å for H, and at least 2.4 Å for metals) and no surface tensions. The values in a vacuum are on the same structures. There most ions with two or more negative charges don't bind their last electrons, which only the basis holds in. CCSD(T) is a composite estimate of its basis limit in a vacuum, with ωB97M-V's solvation energy added: Hartree–Fock in quadruple zeta, MP2's correlation extrapolated from triple and quadruple zeta (both by PySCF), and Psi4's DLPNO-CCSD(T) less its local MP2 in triple zeta, with its normal cut-offs, but for a tight one on pairs and looser ones on triples. The bases are jun-cc-pV(n+d)Z for H, B to F and Al to Cl, cc-pwCVnZ for the d block, and aug-cc-pwCVnZ less its highest diffuse shell for the heavier p block, with core potentials from Cu on. The d block's outer cores and the heavier p block's d shells are correlated, and other cores are frozen. On 14 small reactions of ours, the local approximation was 0.014 eV (0.6% of their mean size) from canonical CCSD(T) on average, and at most 0.04 eV (3%), and bound every complex a little too weakly.", "water": "With outer waters, a water molecule's chemical potential is the step from (H₂O)₁₂ to (H₂O)₁₃, by the means of about 16 searches of each. Without them, it's that of one molecule in the continuum, at 55.34 mol/L.", "properties": "Charges, spins and Wiberg's bond orders are of ωB97M-V's orbitals in SMD, in intrinsic atomic orbitals that are built on the free atoms' Hartree–Fock orbitals. The frontier levels are that calculation's too, where the lowest empty one is often a diffuse state, and the dipole is about the centre of mass.", "tests": "Of 464 species that were searched again with twice the starts, 13 came out over 14 kJ/mol lower with outer waters, which is 2.5 powers of ten in a constant, and 13 as much higher. The largest fall was 25 kJ/mol. Of 925 searches of outer waters on ions that had several, 1 ended over 25 kJ/mol above their middle one, or the lower of two. Such a stray is left out, but wouldn't be noticed in a complex with a ligand, which nearly always has only one. In 189 reactions with no outer waters, ωB97M-V/def2-QZVPPD was 2.9 kJ/mol from the main method on average (4.2% of their free energies' mean size). In 189 reactions with no outer waters, ωB97M-V by Psi4 was 0.9 kJ/mol from the main method on average (1.3% of their free energies' mean size).", "runs": "The runs below include those on rival forms, whose warnings needn't apply to the forms that are used."}, "results": [{"model": "with 12 outer waters", "equation": "[Y(H₂O)₈]³⁺ + C₂H₄NO₂⁻ ⇌ [Y(C₂H₄NO₂)(H₂O)₆]²⁺ + 2 H₂O", "known_error": "Against 553 binding constants that were measured, or follow from measured constants, ωB97M-V's values with 12 outer waters were 2.5 powers of ten off on average (50% of their mean size), with a mean error of +1.8. The other methods' average misses were: PBE0-D3(BJ) 3.3, r²SCAN-D4 2.9, CCSD(T) 2.5 (on 131). Between like-charged cases that differ only in the ion or the ligand, the 2741 changes were off by 67% of their measured mean size, and 92% of the 1754 of a power of ten or more had the right sign. Within one oxidation state, the 2708 changes were off by 67% of their measured mean size, and 92% of the 1736 of a power of ten or more had the right sign. The check of ωB97M-V, whose marks were 2 powers of ten, 50% and 85%, was missed. For the 172 with a ligand that we class, like this one, as binding by two donors, the mean error was +2.3, with a standard deviation of 1.8. For the 51 with this case's charges, the mean error was +0.3, with a standard deviation of 2.1. For the 5 with this ion, the mean error was +0.7, with a standard deviation of 1.1. For the 20 with this ligand, the mean error was +0.5, with a standard deviation of 1.9.", "scatter": "Independent searches of one solute's outer waters scatter by about 6 kJ/mol, which here is a standard deviation of about 1.4 in the value.", "log₁₀ K of binding": {"ωB97M-V": 5.0, "PBE0-D3(BJ)": 7.1, "r²SCAN-D4": 4.7, "CCSD(T)": 6.3}, "agreement": "The 4 methods agree in sign, and span 2.4, or 48% of ωB97M-V's value. They share the structures and the model of the water, whose errors aren't in that spread."}, {"model": "with no outer waters", "equation": "[Y(H₂O)₈]³⁺ + C₂H₄NO₂⁻ ⇌ [Y(C₂H₄NO₂)(H₂O)₆]²⁺ + 2 H₂O", "known_error": "Against 553 binding constants that were measured, or follow from measured constants, ωB97M-V's values with no outer waters were 9.3 powers of ten off on average (185% of their mean size), with a mean error of +9.3. The other methods' average misses were: PBE0-D3(BJ) 10.0, r²SCAN-D4 10.1, LC-ωPBE-D3(BJ) 10.4, CCSD(T) 9.1 (on 188). Between like-charged cases that differ only in the ion or the ligand, the 2741 changes were off by 121% of their measured mean size, and 93% of the 1754 of a power of ten or more had the right sign. Within one oxidation state, the 2708 changes were off by 120% of their measured mean size, and 93% of the 1736 of a power of ten or more had the right sign. The check of ωB97M-V, whose marks were 2 powers of ten, 50% and 85%, was missed. For the 172 with a ligand that we class, like this one, as binding by two donors, the mean error was +9.8, with a standard deviation of 4.6. For the 51 with this case's charges, the mean error was +10.5, with a standard deviation of 5.4. For the 5 with this ion, the mean error was +8.9, with a standard deviation of 4.3. For the 20 with this ligand, the mean error was +7.0, with a standard deviation of 3.0.", "log₁₀ K of binding": {"ωB97M-V": 10.3, "PBE0-D3(BJ)": 11.0, "r²SCAN-D4": 10.1, "LC-ωPBE-D3(BJ)": 11.3, "CCSD(T)": 11.6}, "agreement": "The 5 methods agree in sign, and span 1.5, or 15% of ωB97M-V's value. They share the structures and the model of the water, whose errors aren't in that spread.", "in_another_continuum": {"ωB97M-V in C-PCM": 16.6}}], "free_energy's_parts_kJ_per_mol": {"ωB97M-V energy in a vacuum": -1116.3, "ωB97M-V SMD solvation": 1058.7, "B3LYP-D4 nuclear motion, with spin and symmetry": -1.0, "total with no outer waters": -58.7, "ωB97M-V change to the model with outer waters": 30.2, "total with 12 outer waters": -28.5}, "species": [{"species": "[Y(H₂O)₈]³⁺", "spin": "singlet", "coordination_number": 8, "shape": "square antiprismatic", "bonds_to_the_centre": [{"donor": "H₂O", "B3LYP-D4_lengths_Å": [2.389, 2.391, 2.397, 2.399, 2.399, 2.401, 2.405, 2.406], "ωB97M-V_bond_orders": [0.32, 0.32, 0.32, 0.32, 0.32, 0.32, 0.31, 0.31]}], "ωB97M-V_charges_e": {"Y": 1.52, "H₂O, on average": 0.18}, "most_positive_proton": {"on": "O", "ωB97M-V_charge_e": 0.436, "B3LYP-D4_bond_length_Å": 0.971}, "ωB97M-V_levels_eV": {"highest filled": -12.444, "lowest empty": 0.208}, "ωB97M-V_dipole_D": 4.04, "ωB97M-V_SMD_solvation_energy_kJ_per_mol": -1834.4, "CCSD_T1_diagnostic": 0.0097, "B3LYP-D4_zero_point_energy_kJ_per_mol": 503.0, "symmetry_number": 8, "searched": {"relaxations by the learned potential": 264, "constitutions ranked by DFT": 12, "forms that DFT began to relax": 6}, "other_forms": [{"form": "[Y(H₂O)₉]³⁺", "spin": "singlet", "shape": "tricapped trigonal prismatic", "donors": {"H₂O": 9}, "free_energy_above_it_with_no_outer_waters_kJ_per_mol": {"ωB97M-V": 13.3, "PBE0-D3(BJ)": 19.5, "r²SCAN-D4": 11.7, "LC-ωPBE-D3(BJ)": 20.9}}], "forms_compared_with_outer_waters": {"about": "Each is from its own search, and as DFT left it. Their free energies are by ωB97M-V and the learned potential's vibrations, and are unsure by about 10 kJ/mol. ", "forms": [{"form": "[Y(H₂O)₈]³⁺", "spin": "singlet", "shape": "square antiprismatic", "donors": {"H₂O": 8}, "free_energy_kJ_per_mol": 0}, {"form": "[Y(H₂O)₉]³⁺", "spin": "singlet", "shape": "tricapped trigonal prismatic", "donors": {"H₂O": 9}, "free_energy_kJ_per_mol": 8}]}, "its_clusters_with_outer_waters": [{"hydrogen_bonds_given_to_the_outer_waters": 13, "hydrogen_bonds_taken_from_them": 3, "ωB97M-V_charge_on_them_e": 0.74, "B3LYP-D4_bonds_to_the_centre_Å": {"H₂O": [2.378, 2.38, 2.394, 2.396, 2.405, 2.412, 2.413, 2.464]}, "ωB97M-V_chemical_potential_less_that_with_no_outer_waters_kJ_per_mol": -17.4}, {"hydrogen_bonds_given_to_the_outer_waters": 15, "hydrogen_bonds_taken_from_them": 4, "ωB97M-V_charge_on_them_e": 0.79, "B3LYP-D4_bonds_to_the_centre_Å": {"H₂O": [2.383, 2.395, 2.408, 2.412, 2.413, 2.431, 2.438, 2.44]}, "ωB97M-V_chemical_potential_less_that_with_no_outer_waters_kJ_per_mol": -18.0}]}, {"species": "C₂H₄NO₂⁻", "spin": "singlet", "most_positive_proton": {"on": "N", "ωB97M-V_charge_e": 0.298, "B3LYP-D4_bond_length_Å": 1.021}, "ωB97M-V_most_negative_donor's_charge_e": -0.8, "ωB97M-V_levels_eV": {"highest filled": -9.152, "lowest empty": 1.204}, "ωB97M-V_dipole_D": 8.14, "ωB97M-V_SMD_solvation_energy_kJ_per_mol": -314.9, "CCSD_T1_diagnostic": 0.0159, "B3LYP-D4_zero_point_energy_kJ_per_mol": 174.2, "symmetry_number": 1, "searched": {"relaxations by the learned potential": 132, "constitutions ranked by DFT": 1, "forms that DFT began to relax": 1}, "its_clusters_with_outer_waters": [{"hydrogen_bonds_given_to_the_outer_waters": 0, "hydrogen_bonds_taken_from_them": 6, "ωB97M-V_charge_on_them_e": -0.44, "ωB97M-V_chemical_potential_less_that_with_no_outer_waters_kJ_per_mol": -21.5}, {"hydrogen_bonds_given_to_the_outer_waters": 0, "hydrogen_bonds_taken_from_them": 6, "ωB97M-V_charge_on_them_e": -0.46, "ωB97M-V_chemical_potential_less_that_with_no_outer_waters_kJ_per_mol": -17.7}, {"hydrogen_bonds_given_to_the_outer_waters": 0, "hydrogen_bonds_taken_from_them": 5, "ωB97M-V_charge_on_them_e": -0.42, "ωB97M-V_chemical_potential_less_that_with_no_outer_waters_kJ_per_mol": -10.9}]}, {"species": "[Y(C₂H₄NO₂)(H₂O)₆]²⁺", "spin": "singlet", "coordination_number": 8, "shape": "dodecahedral", "bonds_to_the_centre": [{"donor": "carboxyl O of C₂H₄NO₂", "B3LYP-D4_lengths_Å": [2.277], "ωB97M-V_bond_orders": [0.44]}, {"donor": "amine N of C₂H₄NO₂", "B3LYP-D4_lengths_Å": [2.502], "ωB97M-V_bond_orders": [0.31]}, {"donor": "H₂O", "B3LYP-D4_lengths_Å": [2.391, 2.392, 2.414, 2.439, 2.439, 2.44], "ωB97M-V_bond_orders": [0.32, 0.32, 0.32, 0.29, 0.29, 0.29]}], "ωB97M-V_charges_e": {"Y": 1.46, "C₂H₄NO₂": -0.52, "H₂O, on average": 0.18}, "most_positive_proton": {"on": "O", "ωB97M-V_charge_e": 0.436, "B3LYP-D4_bond_length_Å": 0.97}, "ωB97M-V_levels_eV": {"highest filled": -10.147, "lowest empty": 0.326}, "ωB97M-V_dipole_D": 24.53, "ωB97M-V_SMD_solvation_energy_kJ_per_mol": -1029.1, "CCSD_T1_diagnostic": 0.0125, "B3LYP-D4_zero_point_energy_kJ_per_mol": 561.2, "symmetry_number": 1, "searched": {"relaxations by the learned potential": 176, "constitutions ranked by DFT": 32, "forms that DFT began to relax": 9}, "other_forms": [{"form": "[Y(C₂H₄NO₂)(H₂O)₇]²⁺", "spin": "singlet", "shape": "capped square antiprismatic", "donors": {"amine N of C₂H₄NO₂": 1, "carboxyl O of C₂H₄NO₂": 1, "H₂O": 7}, "free_energy_above_it_with_no_outer_waters_kJ_per_mol": {"ωB97M-V": 15.8, "PBE0-D3(BJ)": 22.5, "r²SCAN-D4": 14.4, "LC-ωPBE-D3(BJ)": 23.2}}, {"form": "[Y(C₂H₅NO₂)(OH)(H₂O)₇]²⁺", "spin": "singlet", "shape": "capped square antiprismatic", "donors": {"carboxyl O of C₂H₅NO₂": 1, "H₂O": 7, "OH": 1}, "the_ligands'_movable_protons_are_on": {"amine N": 1}, "free_energy_above_it_with_no_outer_waters_kJ_per_mol": {"ωB97M-V": 31.9, "PBE0-D3(BJ)": 33.2, "r²SCAN-D4": 17.0, "LC-ωPBE-D3(BJ)": 41.5}}], "B3LYP-D4_harmonic_wavenumbers_cm⁻¹": "47i 24 37 73 78 88 102 110 112 117 123 136 138 140 149 151 158 170 173 206 213 224 234 240 243 259 266 287 295 302 306 323 342 365 381 450 452 465 472 491 495 525 548 585 713 916 935 1046 1082 1161 1315 1352 1394 1432 1555 1557 1567 1574 1576 1579 1592 1627 3062 3116 3488 3558 3752 3754 3755 3756 3757 3758 3829 3829 3833 3836 3837 3839", "B3LYP-D4_atoms_Å": "Y 0.000 0.000 0.000; N 1.525 -1.919 -0.500; C 0.845 -2.976 -1.260; C -0.302 -2.411 -2.097; O -0.725 -1.244 -1.764; O -0.786 -3.096 -3.013; H 2.292 -1.531 -1.053; H 1.957 -2.306 0.341; H 0.394 -3.693 -0.556; H 1.527 -3.545 -1.912; O 1.853 0.198 1.576; O 1.787 1.007 -1.227; O -0.483 -1.654 1.659; O -0.462 1.938 1.363; O -2.407 -0.150 0.364; O -0.890 1.673 -1.536; H -1.343 2.345 1.365; H 1.621 1.872 -1.635; H -1.437 1.298 -2.245; H -1.293 -1.567 2.186; H -2.891 -0.532 -0.386; H 2.228 1.085 1.698; H -1.417 2.395 -1.159; H -0.157 1.955 2.284; H 0.191 -2.025 2.249; H 1.699 -0.144 2.471; H 2.707 1.020 -0.918; H -2.875 0.672 0.581", "forms_compared_with_outer_waters": {"about": "Each is from its own search, and as DFT left it. Their free energies are by ωB97M-V and the learned potential's vibrations, and are unsure by about 10 kJ/mol. ", "forms": [{"form": "[Y(C₂H₄NO₂)(H₂O)₆]²⁺", "spin": "singlet", "shape": "square antiprismatic", "donors": {"amine N of C₂H₄NO₂": 1, "carboxyl O of C₂H₄NO₂": 1, "H₂O": 6}, "free_energy_kJ_per_mol": 0}, {"form": "[Y(C₂H₅NO₂)(OH)(H₂O)₆]²⁺", "spin": "singlet", "shape": "square antiprismatic", "donors": {"carboxyl O of C₂H₅NO₂": 1, "H₂O": 6, "OH": 1}, "the_ligands'_movable_protons_are_on": {"amine N": 1}, "free_energy_kJ_per_mol": 25}, {"form": "[Y(C₂H₄NO₂)(H₂O)₇]²⁺", "spin": "singlet", "shape": "tricapped trigonal prismatic", "donors": {"amine N of C₂H₄NO₂": 1, "carboxyl O of C₂H₄NO₂": 1, "H₂O": 7}, "free_energy_kJ_per_mol": 27}]}, "its_clusters_with_outer_waters": [{"hydrogen_bonds_given_to_the_outer_waters": 12, "hydrogen_bonds_taken_from_them": 4, "ωB97M-V_charge_on_them_e": 0.57, "B3LYP-D4_bonds_to_the_centre_Å": {"carboxyl O of C₂H₄NO₂": [2.312], "amine N of C₂H₄NO₂": [2.523], "H₂O": [2.372, 2.391, 2.403, 2.44, 2.453, 2.459]}, "ωB97M-V_chemical_potential_less_that_with_no_outer_waters_kJ_per_mol": -22.3}], "the_first_cluster's_B3LYP-D4_atoms_Å": "Y 0.000 0.000 0.000; N 1.268 -2.181 -0.026; C 1.452 -2.705 -1.384; C 0.330 -2.236 -2.305; O -0.384 -1.265 -1.897; O 0.177 -2.798 -3.413; H 2.166 -2.104 0.454; H 0.703 -2.827 0.529; H 1.519 -3.803 -1.422; H 2.389 -2.307 -1.804; O 1.736 0.480 1.591; O 1.983 0.494 -1.204; O -0.668 -1.199 1.958; O -0.887 1.867 1.331; O -2.412 -0.278 -0.242; O -0.568 1.716 -1.658; H -1.867 1.976 1.241; H 1.886 0.702 -2.159; H -1.479 1.847 -2.029; H -1.585 -1.542 2.064; H -2.767 -0.451 -1.148; H 2.077 1.406 1.575; H -0.272 2.590 -1.323; H -0.692 1.989 2.289; H -0.323 -0.925 2.837; H 1.505 0.286 2.527; H 2.840 0.887 -0.902; H -2.930 0.483 0.119; O -3.552 1.907 0.903; H -3.937 2.550 0.247; H -4.197 1.815 1.620; O 1.135 1.101 -3.761; H 1.499 1.900 -4.170; H 0.416 1.419 -3.169; O 4.282 1.707 -0.420; H 4.872 1.122 0.080; H 3.843 2.272 0.258; O -2.042 -1.846 -4.642; H -2.467 -2.602 -5.075; H -1.219 -2.214 -4.217; O 2.645 3.064 1.306; H 1.897 3.488 0.818; H 2.859 3.651 2.046; O -3.214 -2.148 1.637; H -3.109 -1.533 0.875; H -3.943 -1.780 2.160; O -4.467 3.490 -1.065; H -3.966 3.021 -1.777; H -4.107 4.390 -1.050; O -0.441 2.368 4.020; H -1.254 2.573 4.509; H 0.147 3.124 4.177; O 0.671 -0.112 4.060; H 1.054 -0.456 4.881; H 0.281 0.770 4.267; O 0.397 3.804 -0.073; H 0.026 4.699 -0.033; H -0.153 3.250 0.535; O -2.995 2.007 -2.825; H -3.272 1.054 -2.875; H -2.909 2.307 -3.742; O -3.504 -0.638 -2.729; H -2.998 -1.129 -3.435; H -4.414 -0.968 -2.767"}], "run_times": ["a search by a learned potential (OrbMol-v2, with a cheap continuum), with single points by B3LYP-D4 in C-PCM water in PySCF, 3 runs (3 to 31 atoms): 18 to 387 s each on 8 vCPUs (AMD EPYC).", "relaxation of the likeliest forms by B3LYP-D4 in C-PCM water, in PySCF (28 atoms): 905 s on 8 vCPUs (AMD EPYC).", "a search by a learned potential (OrbMol-v2, with a cheap continuum), with single points and forces by B3LYP-D4 in C-PCM water in PySCF, 2 runs (31 to 34 atoms): 241 to 1,489 s each on 8 vCPUs (AMD EPYC, Intel Xeon).", "relaxation of the likeliest forms by B3LYP-D4 in C-PCM water, in PySCF, 2 runs (3 to 9 atoms): 17 to 30 s each on 4 vCPUs (AMD EPYC).", "vibrations by B3LYP-D4 in C-PCM water, in PySCF, 2 runs (3 to 9 atoms): 5 to 64 s each on 4 vCPUs (AMD EPYC, Intel Xeon).", "def2-TZVPD single points in PySCF, in four functionals in SMD water, and in ωB97M-V also in C-PCM and a vacuum, 8 runs (3 to 28 atoms): 11 to 1,297 s each on 4 vCPUs (AMD EPYC, Intel Xeon).", "vibrations by B3LYP-D4 in C-PCM water, in PySCF, 4 runs (25 to 31 atoms): 688 to 1,918 s each on 16 vCPUs (AMD EPYC, Intel Xeon).", "a search of outer waters by a learned potential (OrbMol-v2, with a cheap continuum), 10 runs (45 to 70 atoms): 660 to 1,647 s each on 32 vCPUs (AMD EPYC, Intel Xeon).", "relaxation with outer waters by B3LYP-D4 in C-PCM water, in PySCF, 7 runs (45 to 64 atoms): 525 to 1,132 s each on 16 vCPUs (AMD EPYC).", "def2-TZVPD single points in PySCF, in three functionals in SMD water, 7 runs (61 to 70 atoms): 962 to 1,658 s each on 32 vCPUs (AMD EPYC, Intel Xeon).", "vibrations with outer waters by B3LYP-D4 in C-PCM water, in PySCF, 12 runs (45 to 64 atoms): 1,414 to 3,968 s each on 32 vCPUs (AMD EPYC, Intel Xeon).", "def2-TZVPD single points in PySCF, in three functionals in SMD water, 3 runs (45 atoms): 602 to 894 s each on 16 vCPUs (AMD EPYC).", "relaxation of the likeliest forms by B3LYP-D4 in C-PCM water, in PySCF, 2 runs (34 atoms): 1,053 to 1,438 s each on 16 vCPUs (AMD EPYC).", "def2-TZVPD single points in PySCF, in four functionals in SMD water, and in ωB97M-V also in C-PCM and a vacuum, 2 runs (31 to 34 atoms): 796 to 1,388 s each on 8 vCPUs (AMD EPYC).", "vibrations by B3LYP-D4 in C-PCM water, in PySCF (34 atoms): 1,081 s on 32 vCPUs (AMD EPYC).", "relaxation with outer waters by B3LYP-D4 in C-PCM water, in PySCF, 3 runs (64 to 70 atoms): 1,108 to 1,650 s each on 32 vCPUs (AMD EPYC)."]}